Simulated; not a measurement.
{"formula": "Y2TaRu5B2", "space_group": "P4/mbm", "property": "relaxed structure and formation energy", "method": {"name": "r²SCAN", "program": "dft", "known_error": "On alloys and other crystals with few anions or none in our tests, it missed measured formation enthalpies by 0.05 eV per atom and volumes by 1.5% on average. Its competing phases and elements may have used any of our builds. Put on one zero, their energies agreed within 0.13 meV per atom in nine of ten, but about one magnetic run in fifty ended in another state."}, "notes": ["A learned potential took the relaxation's first steps, and DFT finished it. No distortion of lower symmetry was looked for, except any that an order of spins or orbitals brings, so the crystal may be unstable against one.", "The values with spin–orbit coupling rest on a further run, with no atom moved. All the others leave it out.", "The hull is built from a list of measured and predicted phases of these elements, in the same method. Most of those were relaxed by a learned potential and then loosely by DFT, which in a few left the potential's cell as it was.", "In our tests the cohesive energies of 22 transition metals missed by 0.4 eV per atom on average, and a compound carries its elements' errors in proportion.", "The states at the Fermi level are averaged over about 0.1 eV.", "A label such as Ru1 counts that element's sites, in the structure's order.", "Our list of phases has no other structure of this formula, so none was compared."], "values": {"formation_energy_eV_per_atom": -0.54, "energy_above_hull_meV_per_atom": 0, "cohesive_energy_eV_per_atom": 6.55, "band_gap_eV": 0.0, "states_at_fermi_level_per_eV_per_atom": 0.56, "unenhanced_sommerfeld_coefficient_mJ_per_K2_per_mol_of_atoms": 1.33, "density_g_per_cm3": 10.2, "volume_Å3_per_atom": 14.42, "magnetic_order": "none", "formation_energy_with_spin_orbit_eV_per_atom": -0.541, "band_gap_with_spin_orbit_eV": 0.0, "states_at_fermi_level_with_spin_orbit_per_eV_per_atom": 0.57, "dimensions_of_bonding": 3, "is_polar": false, "nearest_neighbours_Å": {"Ru–B": 2.25, "Ta–Ru": 2.7, "Y–B": 2.79}, "neighbours": {"Y": "3 B (1 at 2.79 and 2 at 2.89 Å), 10 Ru (2 at 2.85, 4 at 2.93 and 4 at 3.01 Å), 2 Y at 3.11 Å and 2 Ta at 3.55 Å", "Ta": "8 Ru at 2.70 Å, 2 Ta at 3.11 Å and 4 Y at 3.55 Å", "Ru1": "4 B at 2.26 Å, 6 Ru (4 at 2.80 and 2 at 3.11 Å) and 4 Y at 2.85 Å", "Ru2": "2 B at 2.25 Å (87° apart), 2 Ta at 2.70 Å, 6 Ru at 2.80 to 3.12 Å and 4 Y (2 at 2.93 and 2 at 3.01 Å)", "B": "6 Ru (4 at 2.25 and 2 at 2.26 Å) and 3 Y (1 at 2.79 and 2 at 2.89 Å)"}, "lowest_mixture_of_other_formulas": [{"formula": "YRu2B2", "space_group": "Fddd", "share_of_atoms": 0.4, "formation_energy_eV_per_atom": -0.617, "structure_is_by_analogy": true}, {"formula": "YRu2", "space_group": "P6_3/mmc", "share_of_atoms": 0.24, "formation_energy_eV_per_atom": -0.314, "structure_is_from": "the Materials Project"}, {"formula": "Ta3Ru5B2", "space_group": "P4/mbm", "share_of_atoms": 0.2, "formation_energy_eV_per_atom": -0.583, "structure_is_from": "the Materials Project"}, {"formula": "YTaRu2", "space_group": "P4/mmm", "share_of_atoms": 0.16, "formation_energy_eV_per_atom": -0.458, "structure_is_from": "OQMD"}], "energy_above_that_mixture_meV_per_atom": -28}, "structure": {"cell": {"a": 9.628, "c": 3.111}, "sites": [["Y", "4g", 0.175, 0.675, 0], ["Ta", "2a", 0, 0, 0], ["Ru", "2c", 0, 0.5, 0.5], ["Ru", "8j", 0.0708, 0.2178, 0.5], ["B", "4g", 0.3796, 0.8796, 0]], "relaxed_in": "r²SCAN", "before_relaxation": {"source": "a calculated one from the Alexandria database", "space_group": "P4/mbm", "cell": {"a": 9.702, "c": 3.127}, "sites": [["Y", "4g", 0.1754, 0.6754, 0], ["Ta", "2a", 0, 0, 0], ["Ru", "2c", 0, 0.5, 0.5], ["Ru", "8j", 0.0706, 0.218, 0.5], ["B", "4g", 0.3797, 0.8797, 0]]}}, "notes_on_the_results": {"notes": ["The formation energy is relative to hcp Y (ferromagnetic in r²SCAN, unlike the real metal; the moments lower that metal by about 40 meV per Y atom), bcc Ta, hcp Ru and α-rhombohedral B.", "The relaxed crystal is itself among the listed phases, one from Alexandria.", "No lower state came from starting with parallel spins."]}, "run_times": {"relaxation_and_ground_state": ["The learned potential PET-MAD, first guess at the structure, which DFT may not use (20 atoms): 9 s on 4 vCPUs (AMD EPYC).", "r²SCAN single point, 4 runs (20 atoms): from 14 s (108 k-points, light settings) to 34 s (108 k-points, spin-polarised, light settings) on 4 vCPUs (AMD EPYC), summing to 1.8 min.", "r²SCAN single point (20 atoms, 324 k-points): 10 s on 16 vCPUs (AMD EPYC).", "r²SCAN relaxation, 2 runs (20 atoms): 13 s (126 k-points, 6 steps) and 21 s (324 k-points, 5 steps) on 16 vCPUs (AMD EPYC).", "r²SCAN single point with band energies (20 atoms, 144 k-points, bands at 108 k-points): 19 s on 16 vCPUs (AMD EPYC).", "r²SCAN single point with density of states (20 atoms, 90 k-points, 720-point k-mesh for the density of states): 14 s on 16 vCPUs (AMD EPYC).", "r²SCAN+SOC single point with density of states (20 atoms, 90 k-points, 720-point k-mesh for the density of states): 54 s on 16 vCPUs (AMD EPYC).", "Together these used 43 vCPU-minutes."]}}